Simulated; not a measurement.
{"property": "XPS core-level shifts at a defect", "host": "crystalline InGaZnO₄, with Ga and Zn ordered in rows", "formula": "InGaZnO4", "space_group": "P2/m", "defect": "Al on a site of Zn next to Mg on a site of Zn", "symbol": "Al_Zn–Mg_Zn(+1)", "charge": 1, "series": ["Core-level shifts of Al in crystalline InGaZnO₄, with Ga and Zn ordered in rows", "Core-level shifts of Mg in crystalline InGaZnO₄, with Ga and Zn ordered in rows", "Core-level shifts of the host's atoms around a guest on a site of Zn next to Mg on a site of Zn in crystalline InGaZnO₄, with Ga and Zn ordered in rows"], "method": "Every value is calculated by DFT, and not measured, in the plane-wave PAW program VASP 6.6.1. The cell has 168 sites, on a lattice from r²SCAN in our DFT code, with one mean-value k-point, a cutoff of 410 eV, a finer grid for the density than usual and the PAW files Al_GW, Ga_d_GW, In_d, Mg_GW, O and Zn. The start is the lowest state of this charge in an earlier search of many sites, shapes and spins, in r²SCAN and HSE06. Its relaxation is in the meta-GGA r²SCAN, as a closed shell. That state's bonds, charges and core levels are used to choose at most three atoms, within 5.5 Å of the defect. On that structure, r²SCAN, the screened hybrid HSE06 and the GGA PBEsol give each one's binding energy as the difference of two total energies (ΔSCF), without and with a whole core hole. Its electron leaves the cell, the valence electrons relax, and the atoms and the other core electrons are held. The hole has no spin, and there is no spin–orbit coupling. Such an energy holds a constant of the PAW file, so only its shift is given, from a reference in the same supercell. Our own code aligns each cell with the perfect one by its far atoms' core levels, and takes out the potential of a charged defect's images, as Kumagai and Oba's point charges (Phys. Rev. B 89, 195205) in the crystal's calculated static permittivity. Bader charges are from critic2, with the smooth valence density summed in the whole density's basins, so they can differ from all-electron ones. The warm-ups start from neutral atoms' density, which in a charged cell draws a harmless warning from VASP's mixer (BRMIX).", "definitions": "A positive shift is to a higher binding energy. It's that between two peaks of one sample, with one Fermi level, in the limit of few defects. A defect that moves the Fermi level also moves all the peaks together, which isn't counted. A charged defect's own potential is counted, with no screening by free carriers or by a nearby defect of the other sign. The initial-state part is from the Kohn–Sham core level in the ground state, and the screening part is the rest, which is negative where the electrons screen the hole better than at the reference. The final state is the one that an SCF with a closed shell reached, and there are no satellites, widths or intensities. Few atoms lie beside a dilute defect, so a shift doesn't show that its peak could be seen. A small v is a vacancy.", "lab_check": "This method missed its lab check, whose mark was a mean miss of 25%. On 36 shifts of a host's atom with one or two known bonds changed, r²SCAN's mean miss was 0.63 eV, or 56% of the measured shifts' mean size (59% in HSE06 and 52% in PBEsol). Of the 34 that were measured at 0.3 eV or more, it gave 33 the right sign and 1 almost no shift, but it gave the smaller shift of Si–H in silicon the wrong sign. All are lines of O, C, Si, Ge or As, so no metal's line was checked, and none was measured at a lone defect in a bulk crystal. They are of the same bond at a surface, at an interface or in a film, where its strain, screening and charge differ. Our shift was too large in 13 of the 14 where our defect was charged (mostly O–H), and too small in 15 of the 22 where it was neutral. On 6 shifts between two forms of a guest, mostly in heavily doped or implanted samples, r²SCAN's mean miss was 2.55 eV (89%), with every sign right. Most of that miss is from two shifts in SiO₂ between forms of opposite charge, which it made about 2.5 times too large.", "known_error": "In our tests in r²SCAN, a cell about twice as large moved 35 shifts at 16 charged defects by a mean 0.02 eV (1.5% of their mean size) and at most 0.08, and 12 shifts at 6 neutral ones by a mean 0.04 eV (6%) and at most 0.15, at a deep defect in silicon. A cutoff of 600 eV with harder PAW files for the light elements moved 20 shifts by a mean 0.01 eV (0.7%). Like atoms' core levels in the perfect cells differ by up to 0.04 eV, and mostly by under 0.01, so a shift of under 0.1 eV means little. Searching 61 defects again, with three times the random moves, found a lower state at 7 of their 183 stable charges (4%).", "notes": ["In our tests on a few gas molecules, the frozen core of this PAW file for Al put two Al 2p shifts a mean 0.15 eV (12%) off all-electron ΔSCF's in PySCF.", "In our test on one pair of gas molecules, the frozen core of this PAW file for Mg made the Mg 2p shift 13% larger than all-electron ΔSCF's in PySCF."], "lines": [{"line": "Al 2p", "atom": "Al1", "which": "the defect's own Al", "neighbours_in_r²SCAN": "5 O at 1.79 to 2.23 Å", "Bader_charge_in_r²SCAN_e": 2.5, "against": "the line of Al_Ga(0) in the same crystal", "shift_eV": {"r²SCAN": 0.58, "HSE06": 0.6, "PBEsol": 0.55}, "agreement_between_methods": "The three methods agree on the sign. They span 0.05 eV, or 9% of their mean size.", "parts_in_r²SCAN_eV": {"initial_state": 0.54, "screening": 0.04}, "alignment_and_images_included_in_r²SCAN_eV": 0.32, "reference_sites_in_r²SCAN": [{"neighbours": "5 O at 1.80 to 2.08 Å", "Bader_charge_e": 2.5}]}, {"line": "Mg 2p", "atom": "Mg2", "which": "the defect's own Mg", "neighbours_in_r²SCAN": "5 O at 1.96 to 2.19 Å", "Bader_charge_in_r²SCAN_e": 1.68, "against": "the line of Mg_Zn(0) in the same crystal", "shift_eV": {"r²SCAN": 0.39, "HSE06": 0.4, "PBEsol": 0.38}, "agreement_between_methods": "The three methods agree on the sign. They span 0.02 eV, or 5% of their mean size.", "parts_in_r²SCAN_eV": {"initial_state": 0.37, "screening": 0.02}, "alignment_and_images_included_in_r²SCAN_eV": 0.3, "reference_sites_in_r²SCAN": [{"neighbours": "5 O at 1.97 to 2.21 Å", "Bader_charge_e": 1.67}]}, {"line": "O 1s", "atom": "O3", "which": "the O whose bonds the defect changes most, or one of several such, which is on or near a site of its own, 1.8 Å from the nearest part of the defect", "neighbours_in_r²SCAN": "1 Al at 1.79 Å, 1 Ga at 1.92 Å and 1 Mg at 2.00 Å", "Bader_charge_in_r²SCAN_e": -1.51, "against": "the line of O on the same kind of site in the perfect crystal", "shift_eV": {"r²SCAN": 0.6, "HSE06": 0.61, "PBEsol": 0.52}, "shift_from_the_mean_line_of_all_its_sites_eV": {"r²SCAN": 0.67, "HSE06": 0.67, "PBEsol": 0.61}, "agreement_between_methods": "The three methods agree on the sign. They span 0.09 eV, or 16% of their mean size.", "parts_in_r²SCAN_eV": {"initial_state": 0.17, "screening": 0.43}, "alignment_and_images_included_in_r²SCAN_eV": 0.31, "reference_sites_in_r²SCAN": [{"is_this_atom's": true, "share": 0.25, "neighbours": "2 Ga at 1.88 to 2.15 Å and 2 Zn at 1.97 to 1.98 Å", "Bader_charge_e": -1.3, "shift_from_the_mean_eV": 0.07}, {"share": 0.25, "neighbours": "2 Ga at 1.89 to 1.90 Å and 2 Zn at 1.99 to 2.34 Å", "Bader_charge_e": -1.3, "shift_from_the_mean_eV": 0.27}, {"share": 0.25, "neighbours": "1 Zn at 1.98 Å and 3 In at 2.15 to 2.17 Å", "Bader_charge_e": -1.28, "shift_from_the_mean_eV": -0.24}, {"share": 0.25, "neighbours": "1 Ga at 1.94 Å and 3 In at 2.21 to 2.23 Å", "Bader_charge_e": -1.3, "shift_from_the_mean_eV": -0.1}]}], "structure_in_r²SCAN": {"shape": "One Al lies on a 5-fold site of Zn, with 5 O at 1.79 to 2.23 Å. One Mg lies on a 5-fold site of Zn, with 5 O at 1.96 to 2.19 Å. Those two atoms are 3.28 Å apart.", "largest_force_eV_per_Å": 0.03, "triplet_above_the_closed_shell_at_this_structure_and_k_point_eV": 2.6, "nearest_and_most_shifted_atoms": {"columns": "atom, x, y and z (Å from the defect's middle), Bader charge (e), and initial-state shift (eV; Al 2p, Ga 2p, Mg 2p, O 1s and Zn 2p) from its own site in the perfect crystal, or for one of the defect's own atoms from its reference", "rows": ["Al1 -0.813 1.426 -0.038 +2.50 +0.54", "Mg2 0.813 -1.426 0.039 +1.68 +0.37", "O3 0.739 0.567 0.202 -1.51 +0.17", "O4 -0.772 3.200 0.213 -1.45 +0.37", "O5 -2.381 0.513 0.205 -1.44 +0.57", "O6 -0.861 1.404 -1.875 -1.42 +0.36", "O7 2.514 -2.351 0.368 -1.37 +0.02", "O8 -0.876 -2.428 0.251 -1.37 +0.03", "O9 0.797 -1.462 -1.949 -1.34 +0.00", "O10 0.882 -1.351 2.222 -1.34 +0.51", "O11 -0.755 1.459 2.192 -1.34 +0.78", "Ga12 2.504 -2.361 2.517 +1.93 +0.30", "Zn13 -0.822 -2.384 2.591 +1.33 +0.37", "Ga14 0.828 0.488 2.621 +1.91 +0.57", "Ga15 2.446 1.425 0.062 +1.94 +0.39", "Ga16 0.814 4.254 0.058 +1.94 +0.37", "Ga17 -0.802 3.319 2.623 +1.91 +0.52", "Zn18 -2.462 0.474 2.646 +1.32 +0.48", "O19 2.394 1.382 2.173 -1.30 +0.51", "O20 0.754 4.233 2.178 -1.30 +0.48"]}, "references": {"Al_Ga(0)": "One Al lies on a 5-fold site of Ga, with 5 O at 1.80 to 2.08 Å.", "Mg_Zn(0)": "One Mg lies on a 5-fold site of Zn, with 5 O at 1.97 to 2.21 Å."}, "primitive_cell_Å": ["6.6346 0.0248 0.0275", "-1.6479 2.8543 0.0000", "1.6985 0.9806 8.6074"], "supercell_matrix": [[-2, -3, 1], [0, 3, -1], [-1, -3, -1]], "nearest_image_Å": 13.2}, "run_times": ["r²SCAN relaxation in VASP, with core levels and a triplet's single point, 3 runs (168 atoms): 1,152 to 3,347 s each on 16 vCPUs (AMD EPYC).", "r²SCAN relaxation of the perfect cell in VASP, with core levels (168 atoms): 1,183 s on 16 vCPUs (AMD EPYC).", "r²SCAN single point in VASP, and its Bader charges in critic2, 4 runs (168 atoms): 760 to 1,056 s each on 16 vCPUs (AMD EPYC, Intel Xeon).", "r²SCAN single points without a core hole and with each, in VASP, from a semilocal warm-up, 4 runs (168 atoms): 2,372 to 2,694 s each on 16 vCPUs (AMD EPYC, Intel Xeon).", "HSE06 single point without a core hole, in VASP, from a semilocal warm-up, 4 runs (168 atoms): 2,584 to 4,202 s each on 16 vCPUs (AMD EPYC, Intel Xeon).", "HSE06 single point with a core hole, in VASP, from a semilocal warm-up, 9 runs (168 atoms): 2,265 to 5,741 s each on 16 vCPUs (AMD EPYC, Intel Xeon).", "PBEsol single points without a core hole and with each, in VASP, from a semilocal warm-up, 4 runs (168 atoms): 452 to 3,202 s each on 16 vCPUs (AMD EPYC).", "PBEsol single point without a core hole, in VASP, from a semilocal warm-up (168 atoms): 293 s on 16 vCPUs (AMD EPYC)."]}